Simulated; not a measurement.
{"formula": "CaTa2O(P4O13)(P2O7)", "space_group": "C2/m", "property": "point defect", "of": {"defect": "Ta on Ca's site"}, "method": {"name": "DD-RSH-CAM supercell at one k-point, with the atoms held where r²SCAN left them after a search in PBEsol, and corrected for its size", "program": "VASP 6.6.1, with our DFT code for the band gap and the permittivities, and pydefect 0.10.1 for the correction"}, "notes": ["Charges from +3 to +1 were calculated, in a supercell of 120 atoms whose images lie 10.6 Å apart. There, at one mean-value k-point, away from Γ, VASP relaxed eleven defect structures with PBEsol, and then, with r²SCAN, the best at each charge that the defect held. A relaxation stops, often at its first step in the second functional, once it is predicted to gain under 4 meV more in the first or 8 meV in the second, and that gain is counted. One that runs out of steps may have up to 50 meV left. The size correction (after Kumagai and Oba) uses a static permittivity of 6.7 to 7.9 by axis.", "Where Ta has a partly filled d or f shell, its levels are less sure, since its structures and spins come from semilocal functionals, and a hybrid too can misplace such a shell.", "Each charge's spin was chosen at a k-point that splits degenerate levels, and in PBEsol unless another came close there, so a higher one may be the true one. Only the nearest neighbours are listed, so longer bonds may be left out.", "The remaining notes are on the crystal's structure and ground state.", "In a wide-gap oxide of Ti, V, Nb, Ta, Mo or W, the gap in r²SCAN is typically 0 to 15% below the measured edge of absorption, by our tests."], "caution": "Some of these results are doubtful; see the notes after them.", "values": {"host_band_gap_eV": 7.43, "stable_charges": [3, 2, 1, 0], "further_charges_may_be_stable": true, "transition_levels": [{"charges": "+3/+2", "above_valence_band_eV": 4.53, "below_conduction_band_eV": 2.9}, {"charges": "+2/+1", "above_valence_band_eV": 6.01, "below_conduction_band_eV": 1.42}, {"charges": "+1/0", "above_valence_band_eV": null, "below_conduction_band_eV": null}]}, "structure": {"cell": {"a": 13.312, "b": 10.642, "c": 12.413, "beta": 96.08}, "sites": [["Ca", "4i", 0.2248, 0, 0.6334], ["Ta", "4g", 0, 0.2444, 0], ["Ta", "4i", 0.2867, 0, 0.3209], ["P", "4i", 0.1403, 0, 0.9088], ["P", "4i", 0.3434, 0, 0.043], ["P", "8j", 0.0597, 0.2644, 0.6027], ["P", "8j", 0.1108, 0.2399, 0.267], ["O", "4h", 0, 0.3321, 0.5], ["O", "4i", 0.1265, 0, 0.7896], ["O", "4i", 0.2595, 0, 0.9428], ["O", "4i", 0.2779, 0, 0.4601], ["O", "4i", 0.2974, 0, 0.1463], ["O", "8j", 0.0245, 0.1956, 0.3385], ["O", "8j", 0.0573, 0.2386, 0.1497], ["O", "8j", 0.0943, 0.3815, 0.9722], ["O", "8j", 0.0988, 0.1161, 0.9647], ["O", "8j", 0.1014, 0.3701, 0.6764], ["O", "8j", 0.1306, 0.1702, 0.5689], ["O", "8j", 0.1518, 0.364, 0.2991], ["O", "8j", 0.185, 0.1312, 0.2774]], "relaxed_in": "r²SCAN", "starting_structure": "a guess, made by putting other elements into another crystal's structure, and relaxing or resizing it with learned potentials"}, "ground_state": {"method": "r²SCAN", "program": "our DFT code", "energy_above_hull_meV_per_atom": 0, "magnetic_order": "none"}, "notes_on_the_results": {"notes": ["VASP then ran DD-RSH-CAM on three of the defect's structures and on the perfect cell, with the atoms held. Those are the states that were stable in r²SCAN or might become so, with any other spin that lay lowest in PBEsol but that neither of the two could hold, and the hybrid hasn't tested any other charge. The valence-band top is the perfect cell's highest level, moved by r²SCAN's step from its k-point to the true top, and the gap of 7.4 eV is DD-RSH-CAM's by our DFT code. These values leave out spin–orbit coupling, which narrows the ground state's gap by 0.04 eV. DD-RSH-CAM's share of exact exchange falls from 100% at short range to 37% at long range, which is the inverse of the crystal's electronic permittivity, and is half way between at 0.4 Å. Where a band edge is made of d levels whose shell isn't full, DD-RSH-CAM's gap can be far too wide: by 1 to 3 eV in the monoxides from MnO to NiO (Liu et al., 2020, J. Phys.: Condens. Matter 32, 015502). In our tests it is 0.7 eV too wide in TiO₂, whose shell is empty, and in LiCoO₂, whose cobalt has no moment, it is 6.5 eV where HSE06 gives 4.2.", "As the Fermi level rises through the gap, the defect's charge goes from +3 to +2, then +1, then 0. (+3/+2) lies 4.53 eV above the valence-band top and 2.90 eV below the conduction-band bottom. (+2/+1) lies 6.01 eV above the valence-band top and 1.42 eV below the conduction-band bottom. (+1/0) isn't settled: at a charge of 0, a further electron may well be held like the one before it, but this method can't show by how much. It isn't known whether the defect can turn negative.", "Counting from the valence-band top, the study from r²SCAN's energies, in HSE06's gap of 4.8 eV, has (+3/+2) at 3.32 eV; (+2/+1) not settled; (+1/0) not settled. That puts (+3/+2) 1.50 eV below HSE06's conduction-band bottom. Not all of that study's levels are settled.", "At a charge of +3, it has 6 O at 1.89 to 2.19 Å, where Ca had 6 O at 2.28 to 2.45 Å. At a charge of +2, with one unpaired electron and 87% of the atoms' spin on one Ta, it has 6 O at 1.96 to 2.21 Å, where Ca had 6 O at 2.28 to 2.45 Å. At a charge of +1, with two unpaired electrons and 90% of the atoms' spin on three Ta, it has 6 O at 1.96 to 2.20 Å, where Ca had 6 O at 2.28 to 2.45 Å.", "At a charge of +3, DD-RSH-CAM leaves a force of 2.5 eV/Å, net of any in the perfect cell, on an atom, so that state might gain up to some tenths of an eV by relaxing."], "on_the_method": {"known_error": "This sort of defect wasn't checked systematically, but donors' levels deeper than 0.1 eV were 0.4 eV from measured ones on average, and anion vacancies' 0.2 eV."}}, "run_times": {"this_property": ["Our DFT code, r²SCAN DFPT permittivity and Born charges with their ground state (60 atoms, 16 k-points, further k-points of its own for the field's response): 32 s on 16 vCPUs (AMD EPYC).", "Our DFT code, RPA@r²SCAN dielectric matrix at one q-point with its ground state (60 atoms, 1 k-point, 3,647 empty bands, 100 eV screening cutoff): 2.0 min on 16 vCPUs (AMD EPYC).", "Our DFT code, DD-RSH-CAM single point (60 atoms, 9 k-points): 2.4 min on 32 vCPUs (Intel Xeon).", "Our DFT code, DD-RSH-CAM's screened stand-in single point with band energies (60 atoms, 9 k-points, bands at 1 k-point): 4.5 min on 32 vCPUs (Intel Xeon).", "Our DFT code, r²SCAN single point (60 atoms, 16 k-points): 8 s on 16 vCPUs (AMD EPYC).", "Our DFT code, HSE06 single point with band energies (60 atoms, 9 k-points, bands at 1 k-point): 4.2 min on 32 vCPUs (Intel Xeon).", "Our DFT code, r²SCAN single point with band energies (60 atoms, 30 k-points, bands at 4 k-points): 17 s on 16 vCPUs (AMD EPYC).", "Our DFT code, r²SCAN DFPT Γ-point phonons, permittivity and Born charges with their ground state (60 atoms, 16 k-points, further k-points of its own for the field's response): 7.6 min on 16 vCPUs (Intel Xeon).", "pydefect, finite-size charge corrections, 17 runs: 2 to 3 s each on 4 vCPUs, summing to 36 s.", "Its runs, timed or not, include those on the perfect crystal, and the semilocal search for the defect's structures."]}}